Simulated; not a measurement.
{"formula": "InSbS3", "space_group": "Pnma", "property": "surface energy and band edges", "of": {"face": "(0 0 1)", "termination": "S, with Sb at 0.77 Å beneath it as cut"}, "method": {"name": "r²SCAN+rVV10 on a slab, with HSE06 for the band edges that are marked so", "program": "dft", "known_error": "In our tests on ten faces, ionisation energies were on average 0.4 eV off in HSE06 and 0.8 in r²SCAN, and up to 1.1 and 1.7 too low (MgO), and seven faces' affinities 0.3 and 0.4 eV off on average, and up to 0.9 and 1.2; the surface energy is untested."}, "notes": ["Layers, chains or molecules can stay where the learned potential left them, with forces under the limit, so the outer atoms' moves are unsure.", "The cut breaks only long contacts, 5.6 Sb–S (3.10 Å) per nm², for the two new faces together.", "The slab is bare and stoichiometric. A learned potential (PET-OMat) chose its cut and starting positions, from which r²SCAN+rVV10 relaxed it, with its middle held. A reconstruction may have been missed.", "The values leave out spin–orbit coupling.", "The remaining notes are on the crystal's structure and ground state.", "The gap in r²SCAN+rVV10 is typically 20 to 30% too narrow, by our tests."], "caution": "The crystal's structure or ground state is in some doubt; see the notes after the results.", "structure": {"cell": {"a": 9.325, "b": 3.824, "c": 13.277}, "sites": [["In", "4c", 0.1526, 0.25, 0.0438], ["Sb", "4c", 0.0268, 0.25, 0.6505], ["S", "4c", 0.001, 0.25, 0.8833], ["S", "4c", 0.1587, 0.25, 0.484], ["S", "4c", 0.3095, 0.25, 0.2082]], "relaxed_in": "r²SCAN+rVV10", "starting_structure": "a calculated one from the Materials Project", "slab": {"atoms": 40, "thickness_A": 26.6, "surface_cell": {"a": 3.82, "b": 9.33, "gamma": 90.0}}}, "values": {"surface_energy_J_per_m2": 0.21, "ionisation_energy_eV": 6.23, "electron_affinity_eV": 4.57, "ionisation_energy_hse06_eV": 6.49, "electron_affinity_hse06_eV": 4.35, "gap_at_face_eV": 1.66, "tensile_surface_stress_averaged_over_directions_N_per_m": 0.3, "outer_atoms_move_out_from_slab_middle_A": {"S": 0.02}}, "ground_state": {"method": "r²SCAN+rVV10", "program": "dft", "energy_above_hull_meV_per_atom": 0, "magnetic_order": "none"}, "notes_on_the_results": {"notes": ["The remaining notes are on the crystal's structure and ground state.", "Learned potentials relaxed some other structures of this formula and put them higher, and DFT didn't calculate them, so one may still be lower."]}, "run_times": {"this_property": ["The learned potential PET-OMat, first guess at the structure, which DFT may not use (20 atoms): 9 s on 4 vCPUs (Intel Xeon).", "The learned potential PET-OMat, screening and relaxations of candidate slabs, 3 runs (at most 128 atoms): from 57 s (1 face) to 6.2 min (13 faces) on 16 vCPUs, summing to 8.8 min.", "r²SCAN+rVV10 relaxation in a fixed cell, 6 runs (cell with vacuum): from 76 s (20 atoms, 10 k-points, 9 steps) to 5.3 min (60 atoms, 12 k-points, 6 steps) on 16 vCPUs, summing to 19 min.", "r²SCAN+rVV10 single point, 4 runs (20 atoms): from 15 s (30 k-points) to 35 s (18 k-points, cell with vacuum) on 4 vCPUs (AMD EPYC), summing to 86 s.", "r²SCAN+rVV10 single point, 8 runs: from 8 s (20 atoms, 80 k-points) to 2.0 min (60 atoms, 16 k-points, cell with vacuum) on 16 vCPUs, summing to 5.6 min.", "r²SCAN+rVV10 single point with band energies, 3 runs (cell with vacuum): from 70 s (40 atoms, 18 k-points, bands at 21 k-points) to 2.4 min (60 atoms, 16 k-points, bands at 21 k-points) on 16 vCPUs (AMD EPYC), summing to 5.1 min.", "r²SCAN+rVV10 single point with band energies, 2 runs (20 atoms, 24 k-points, bands at 1 k-point): 14 s each on 4 vCPUs (AMD EPYC).", "HSE06 single point with band energies (20 atoms, 24 k-points, bands at 3 k-points): 4.6 min on 16 vCPUs (AMD EPYC).", "HSE06 single point, 3 runs (cell with vacuum): from 2.5 min (20 atoms, 8 k-points) to 19 min (40 atoms, 4 k-points) on 16 vCPUs, summing to 30 min.", "Together these used 20 vCPU-hours.", "These runs were for 3 cuts of its faces together."]}}